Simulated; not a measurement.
{"step": "CHNH2* → NH2* + CH*", "face": "NiSi(111)", "about": "Part of a network of reactions for the thermal atomic layer deposition of NiSi on itself. The slab was cut from the crystal at rev-vdW-DF2's lattice (a = 5.156, b = 3.364, c = 5.600 Å), and is 8.2 Å thick, with its lowest 57% of atoms held and Ni and Si outermost. In rev-vdW-DF2 it had the lowest surface energy, by only 1 to 3%, of 39 endings of 9 low-index faces that aren't polar, each in its smallest cell, at chemical potentials midway between those of the film's equilibria with its two neighbouring solids. In rev-vdW-DF2's tests of this slab with Cl, CO and an adatom, a finer k-mesh than the energies' moved an energy of adsorption by up to 0.01 eV (0.8%), a wider cell (where the site was the same) by 0.009 eV (0.7%), and more held layers by 0.03 eV (2.3%), where the percentages are of those energies' mean size.", "method": "Plane-wave PAW DFT in our DFT code. rev-vdW-DF2 made the structures and vibrations, from starts that learned potentials proposed, and r²SCAN+rVV10, optB88-vdW and RPBE are single points on those structures. optB88-vdW is close kin to rev-vdW-DF2, so their agreement shows little, and RPBE has no dispersion, so it binds large fragments too weakly. A star marks what is adsorbed. Each fragment is alone in its cell on a clean face, where a film that grows is crowded and rough. Energies are electronic, with no zero-point energy unless they say so. The slab is Ni42Si48, with its lowest 51 atoms held, in a cell of 1.16 nm² by 25 Å, with a dipole correction. Its k-mesh is 2×2 shifted for structures and 3×3 shifted for energies, which are extrapolated from a Gaussian smearing of 0.2 eV. Each energy had a search for lower electronic states. rev-vdW-DF2's also tested for a magnet, and the other methods have spin only where it found one. Wavenumbers are with the slab held still, so by the reduced mass the stretch of a bond to one of its atoms is too low, by up to about half where that atom is much the lighter. Reactants and products are each at their lowest found, and apart, from runs that aren't among those timed here. Atoms count as bonded within 1.22 times the sum of their covalent radii plus 0.1 Å, and hollows of different stacking aren't told apart.", "search": "The learned potential PET-MAD began 18 scans and 40 guesses with the bonds half made, and refined the lowest, which it also tried at 24 other places. Another learned potential climbed from 32 copies of the lowest tops. DFT tried 2 of the lowest paths, and a lower one may exist. Moves between sites and conformers are taken to be faster than the step. One calculator jumped between all these structures, which is the likely cause of any warning on its trajectory's energy.", "known_errors": ["Against 15 barriers of small molecules on Ru, Rh, Ir and NiAl, derived from measurements (three are those of functionals that match molecular beams, one of them RPBE), the mean absolute error was 0.41 eV (46% of the mean size) in rev-vdW-DF2, 0.50 (55%) in r²SCAN+rVV10, 0.35 (39%) in optB88-vdW and 0.16 (18%) in RPBE. On average rev-vdW-DF2 put the 7 from the gas 0.56 eV (77%) too low, the 5 splittings on the surface 0.29 eV (31%) too low and the 3 recombinations 0.28 eV (22%) too high. In rev-vdW-DF2, 29 differences between them of over 0.2 eV (0.87 on average) were 58% off, and 86% had the right sign. So rev-vdW-DF2 missed our pass mark (0.2 eV and 25%, with differences under 50% off and 85% right in sign). RPBE met it. Trends between faces are barely tested. No measured case had a halogen, a precursor or a large ligand, or was on Mo or a silicide.", "A random 162 steps were searched again on PET-MAD alone, about three times as hard and from another seed. In rev-vdW-DF2 its top was over 0.1 eV lower (about 14% of a typical barrier) in 24, and that much higher in 11. Only 10 of the lower ones were converged saddles that lead to the products, and those were at most 0.5 eV lower.", "As a test of the program alone, VASP made r²SCAN+rVV10 single points on the same structures for 1099 steps of smaller fragments without spin. Its barriers differed from our DFT code's by a mean 0.004 eV (0.6% of their mean size), and by at most 0.03."], "outcome": "The top is a saddle that was converged on DFT's forces, with a negative curvature along its mode. DFT relaxations from its two sides gave the structures before and after it. Those could stop at 0.05 eV/Å, so either may be a shelf and no true minimum.", "top_above_the_reactants_eV": {"rev-vdW-DF2": 0.7, "r²SCAN+rVV10": 0.74, "optB88-vdW": 0.63, "RPBE": 0.68, "range": "0.11 eV, 16% of their mean size (0.11 eV without RPBE)"}, "reaction_energy_eV": {"rev-vdW-DF2": -0.51, "r²SCAN+rVV10": -0.59, "optB88-vdW": -0.57, "RPBE": -0.59, "range": "0.08 eV, 14% of their mean size (0.08 eV without RPBE)", "signs": "agree"}, "rates": {"about": "By transition-state theory, at kT/h over the highest in free energy of the top and the two sides, with no tunnelling, diffusion or count of equivalent paths. Where two fragments meet, a constant is per site, and is to be multiplied by both coverages. The adsorbate's atoms vibrate harmonically on a rigid slab, with imaginary modes and those under 50 cm⁻¹ raised to that, which understates the entropy of what is loosely bound.", "°C": [200, 300, 400], "forward": {"rev-vdW-DF2_zero_point_change_to_the_top_eV": -0.12, "rev-vdW-DF2_prefactor_over_the_top_at_300_°C_per_s": "1.8e+13", "log10_rate_constant_per_s": {"rev-vdW-DF2": [6.9, 8.1, 9.0], "r²SCAN+rVV10": [6.5, 7.7, 8.6], "optB88-vdW": [7.6, 8.7, 9.5], "RPBE": [7.1, 8.3, 9.1], "range": [1.1, 1.0, 0.9], "range_without_RPBE": [1.1, 1.0, 0.9]}}, "backward": {"rev-vdW-DF2_zero_point_change_to_the_top_eV": 0.03, "rev-vdW-DF2_prefactor_over_the_top_at_300_°C_per_s": "8.0e+11", "log10_rate_constant_per_s": {"rev-vdW-DF2": [-1.3, 1.0, 2.5], "r²SCAN+rVV10": [-2.6, -0.1, 1.7], "optB88-vdW": [-1.2, 1.1, 2.7], "RPBE": [-1.9, 0.4, 2.1], "range": [1.4, 1.2, 1.0], "range_without_RPBE": [1.4, 1.2, 1.0]}}}, "in_rev-vdW-DF2": {"apart": {"CHNH2*": "C to 2 Si; N to 1 Si", "CH*": "C to 1 Ni and 3 Si", "NH2*": "N to 1 Si"}, "along_the_path": {"before": {"eV_against_the_top_on_the_structures_mesh": -0.7, "parting_C1–N3_Å": 1.52, "bonded": "C to 2 Si; N to 1 Si"}, "top": {"eV_against_the_top_on_the_structures_mesh": 0.0, "parting_C1–N3_Å": 2.18, "bonded": "C to 2 Si; N to 1 Si"}, "after": {"eV_against_the_top_on_the_structures_mesh": -1.16, "parting_C1–N3_Å": 3.97, "bonded": "C to 1 Ni and 3 Si; N to 1 Si"}}, "at_the_top": {"bonds_to_the_slab_Å": {"C1–Si(s)": [1.86, 1.89], "N3–Si(s)": [1.82]}, "own_bonds_Å": {"C1–H2": 1.1, "N3–H4": 1.02, "N3–H5": 1.03}, "bader_charge_e": -1.77, "bader_charges_e": {"C1": -1.31, "H2": 0.07, "N3": -1.29, "H4": 0.38, "H5": 0.38}, "work_function_eV": {"clean": 4.92, "with_it": 4.24}, "largest_move_of_a_slab_atom_Å": 0.24, "wavenumbers_cm-1": "380i 174 221 451 511 552 594 713 771 796 853 1492 3036 3340 3452", "structure_Å": "C1 0.00 0.00 0.96; H2 -0.40 -0.20 1.96; N3 1.59 1.36 1.57; H4 2.11 0.80 2.25; H5 1.15 2.16 2.03; Si(s) -0.80 1.09 -0.32; Si(s) 0.96 -1.14 -0.21; Si(s) 2.40 1.65 -0.03"}}, "run_times": ["a search for a fragment's poses with the learned potential PET-MAD (95 atoms): 216 s on 16 vCPUs (AMD EPYC).", "a search for a step's saddles with the learned potential PET-MAD (95 atoms): 511 s on 16 vCPUs (AMD EPYC).", "rev-vdW-DF2 search for a saddle and its ends in our DFT code, with the learned potential PET-MAD choosing the steps (95 atoms): 672 s on 16 vCPUs (AMD EPYC).", "rev-vdW-DF2 relaxation of a slab in our DFT code (90 atoms): 40 s on 16 vCPUs (AMD EPYC).", "rev-vdW-DF2 single point on a slab in our DFT code, with a search for lower electronic states, 3 runs (90 to 95 atoms): 27 to 396 s each on 16 vCPUs (AMD EPYC).", "r²SCAN+rVV10 single point on a slab in our DFT code, with a search for lower electronic states, 2 runs (90 to 95 atoms): 126 to 204 s each on 16 vCPUs (AMD EPYC).", "optB88-vdW single point on a slab in our DFT code, with a search for lower electronic states, 2 runs (90 to 95 atoms): 44 to 65 s each on 16 vCPUs (AMD EPYC).", "RPBE single point on a slab in our DFT code, with a search for lower electronic states, 2 runs (90 to 95 atoms): 29 to 58 s each on 16 vCPUs (AMD EPYC).", "searches for saddles and their ends with a learned potential, and not DFT (95 atoms): 29 s on one shared H100.", "rev-vdW-DF2 force constants of an adsorbate by finite differences in our DFT code (95 atoms): 737 s on 16 vCPUs (AMD EPYC)."]}